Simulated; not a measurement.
{"formula": "Sc2HfP3", "space_group": "C2/m", "property": "surface energy and work function", "of": {"face": "(1 3 1)", "termination": "Sc2HfP3, with Sc2HfP3 at 2.64 Å beneath it as cut"}, "method": {"name": "r²SCAN on a slab", "program": "dft", "known_error": "In our r²SCAN tests, work functions were 0.2 eV too low on average and up to 0.7 (37 faces of 16 crystals), and five elements' mean surface energies within 21% of measurement; compounds' are untested."}, "notes": ["The surface stress is rough: in our test on one face of a metal, it went from 0.8 to 1.9 N/m with the mesh and the thickness.", "The cut breaks 14.4 Sc–Hf (3.73 to 3.74 Å), 9.6 Sc–P (2.64 to 2.65 Å), 4.8 Hf–P (2.63 Å) and 2.4 Hf–Hf (3.73 Å) bonds per nm², for the two new faces together.", "The slab is bare and stoichiometric. A learned potential (PET-OMat) chose its cut and starting positions, from which r²SCAN relaxed it. A reconstruction may have been missed, and no other thickness was tried.", "The values leave out spin–orbit coupling."], "structure": {"cell": {"a": 6.461, "b": 11.191, "c": 6.472, "beta": 109.43}, "sites": [["Sc", "2a", 0, 0, 0], ["Sc", "2d", 0, 0.5, 0.5], ["Sc", "4g", 0, 0.3343, 0], ["Hf", "4h", 0, 0.1667, 0.5], ["P", "4i", 0.2472, 0, 0.7475], ["P", "8j", 0.2496, 0.1676, 0.2521]], "relaxed_in": "r²SCAN", "starting_structure": "a calculated one from the Alexandria database", "slab": {"atoms": 48, "thickness_A": 10.6, "surface_cell": {"a": 8.35, "b": 10.56, "gamma": 108.5}}}, "values": {"surface_energy_J_per_m2": 0.84, "work_function_eV": 3.77, "tensile_surface_stress_averaged_over_directions_N_per_m": 2.0, "outer_atoms_move_out_from_slab_middle_A": {"P": 0.1, "Sc": -0.12, "Hf": -0.2}}, "ground_state": {"method": "r²SCAN", "program": "dft", "energy_above_hull_meV_per_atom": 0, "magnetic_order": "none"}, "run_times": {"this_property": ["The learned potential PET-OMat, first guess at the structure, which DFT may not use (12 atoms): 8 s on 4 vCPUs (Intel Xeon).", "The learned potential PET-OMat, screening and relaxations of candidate slabs, 3 runs (at most 112 atoms): from 35 s (1 face) to 5.4 min (17 faces) on 16 vCPUs (AMD EPYC), summing to 6.6 min.", "r²SCAN relaxation in a fixed cell, 3 runs (cell with vacuum): from 74 s (48 atoms, 20 k-points, 4 steps) to 85 s (24 atoms, 36 k-points, 5 steps) on 16 vCPUs (Intel Xeon), summing to 4.0 min.", "r²SCAN single point, 6 runs: from 38 s (12 atoms, 1,000 k-points) to 77 s (48 atoms, 42 k-points, cell with vacuum) on 16 vCPUs (Intel Xeon), summing to 6.2 min.", "Together these used 4.5 vCPU-hours.", "These runs were for 3 cuts of its faces together."]}}